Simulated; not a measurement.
{"formula": "CsCdInTe3", "space_group": "C2/c", "property": "relaxed structure and ground state", "method": {"name": "r²SCAN+rVV10", "program": "dft", "spin_orbit_shift_from": {"band gap": "r²SCAN+rVV10+SOC", "formation energy": "r²SCAN+rVV10+SOC"}, "in_general": "The crystal is relaxed with density functional theory in a plane-wave PAW code, using r²SCAN+rVV10, with spin. That is r²SCAN, a meta-GGA functional, with the nonlocal rVV10 term for dispersion forces. DFT starts from a learned potential's guess (PET-MAD or PET-OMat) where that lies near the starting structure, and from the starting structure too where the guess goes far. A few collinear magnetic orders are tried wherever a moment survives, and the relaxation keeps the starting symmetry unless such an order lowers it. All this is at 0 K, for perfectly ordered crystals, without zero-point energy, spin–orbit coupling or a Hubbard U."}, "caution": "Some of these results are doubtful; see the notes after them.", "values": {"volume_Å3_per_atom": 40.14, "density_g_per_cm3": 5.12, "formation_energy_eV_per_atom": -0.788, "cohesive_energy_eV_per_atom": 2.83, "band_gap_eV": 1.73, "least_direct_gap_eV": 1.73, "formation_energy_with_spin_orbit_eV_per_atom": -0.783, "band_gap_with_spin_orbit_eV": 1.48, "magnetic_order": "none"}, "structure": {"cell": {"a": 12.591, "b": 12.591, "c": 24.51, "beta": 97.37}, "sites": [["Cs", "8f", 0.0814, 0.312, 0.0769], ["Cs", "8f", 0.1679, 0.0628, 0.4232], ["Cd", "4e", 0, 0.4394, 0.25], ["Cd", "4e", 0, 0.9353, 0.25], ["Cd", "8f", 0.2479, 0.3126, 0.75], ["In", "8f", 0.0321, 0.3127, 0.8785], ["In", "8f", 0.2181, 0.0626, 0.6218], ["Te", "8f", 0.0753, 0.1877, 0.5509], ["Te", "8f", 0.097, 0.0727, 0.1792], ["Te", "8f", 0.1179, 0.4482, 0.6791], ["Te", "8f", 0.1324, 0.3021, 0.3208], ["Te", "8f", 0.1532, 0.1771, 0.8209], ["Te", "8f", 0.1746, 0.4376, 0.9492]], "relaxed_in": "r²SCAN+rVV10", "starting_structure": "a measured one from the Crystallography Open Database", "before_relaxation": {"space_group": "C2/c", "cell": {"a": 12.523, "b": 12.517, "c": 24.441, "beta": 97.38}, "sites": [["Cs", "8f", 0.0813, 0.3122, 0.0762], ["Cs", "8f", 0.1681, 0.0627, 0.4238], ["Cd", "4e", 0, 0.4395, 0.25], ["Cd", "4e", 0, 0.9357, 0.25], ["Cd", "8f", 0.2478, 0.3127, 0.75], ["In", "8f", 0.0321, 0.3124, 0.8782], ["In", "8f", 0.218, 0.0625, 0.6221], ["Te", "8f", 0.0756, 0.1875, 0.552], ["Te", "8f", 0.0979, 0.0718, 0.1795], ["Te", "8f", 0.1172, 0.4477, 0.6793], ["Te", "8f", 0.1331, 0.3033, 0.3205], ["Te", "8f", 0.1525, 0.1774, 0.8206], ["Te", "8f", 0.1746, 0.4374, 0.9479]]}}, "measured": ["Measured at an unlisted temperature: a = 12.523 Å, b = 12.517 Å, c = 24.441 Å and β = 97.38° (Li et al., Chemistry of Materials, 2013; COD 4001777). The relaxed volume is 1.4% larger. In the measured cell, the relaxed fractional coordinates put every atom within 0.04 Å of its measured place."], "notes_on_the_results": {"notes": ["Relaxed CsCdInTe₃: space group C2/c, 48 atoms in the primitive cell, 40.14 Å³ per atom, 5.12 g/cm³", "Neighbours: Cs1 and Cs2 have 8 Te (6 at 3.82 to 3.91 and 2 at 4.49 to 4.50 Å) and 2 Cs at 4.44 to 4.46 Å. Cd1, Cd2 and Cd3 have 4 Te at 2.81 to 2.84 Å [CdTe₄ tetrahedron, angles 104 to 119°]. In1 and In2 have 4 Te at 2.78 to 2.82 Å [InTe₄ tetrahedron, angles 105 to 120°]. Te1 and Te6 have 2 In at 2.81 to 2.82 Å (105° apart) and 4 Cs (2 at 3.82 and 2 at 4.49 to 4.50 Å). Te2, Te3, Te4 and Te5 have 1 In at 2.78 to 2.79 Å, 2 Cd at 2.81 to 2.84 Å and 2 Cs at 3.91 Å.", "Formation energy: −0.788 eV per atom, from bcc Cs (space group Im-3m), hcp Cd (space group P6_3/mmc), fcc In (space group Fm-3m) and trigonal Te (space group P3_121).", "Magnetism: no moments survive from a start with parallel spins.", "Band gap (r²SCAN+rVV10): 1.73 eV, direct, at Γ.", "Band gap in r²SCAN+rVV10, with spin–orbit coupling: 1.48 eV, against 1.73 eV without it. The edges weren't searched for, so the gap with it may be narrower. With it the gap is direct, or nearly so.", "In r²SCAN+rVV10 the coupling raises the formation energy by 0.005 eV per atom, to −0.783."], "on_the_method": {"caveats": ["The edges weren't searched for, so the gap with spin–orbit coupling may be narrower. With it the gap is direct, or nearly so."]}}, "run_times": {"this_calculation": ["The learned potential PET-MAD, first guess at the structure, which DFT may not use (48 atoms): 14 s on 4 vCPUs (AMD EPYC).", "r²SCAN+rVV10 single point, 2 runs (48 atoms, 9 k-points): 23 s and 43 s (spin-polarised) on 16 vCPUs (AMD EPYC).", "r²SCAN+rVV10 relaxation, 2 runs (48 atoms): 41 s (24 k-points, 2 steps) and 1.8 min (9 k-points, 8 steps) on 16 vCPUs.", "r²SCAN+rVV10 single point with band energies, 2 runs (48 atoms, 9 k-points): 42 s (bands at 12 k-points) and 73 s (bands at 26 k-points) on 16 vCPUs.", "r²SCAN+rVV10+SOC single point with band energies (48 atoms, 9 k-points, bands at 10 k-points): 2.1 min on 16 vCPUs (AMD EPYC).", "Together these used 2.0 vCPU-hours."]}}